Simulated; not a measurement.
{"formula": "RaAuAmSe3", "space_group": "Cmcm", "property": "magnetic ground state among collinear orders", "method": {"name": "r²SCAN+rVV10", "program": "dft", "known_error": "On compounds of Ce, Yb and the actinides in our tests, it told rightly whether a magnet has a net moment or is an antiferromagnet in 29 of 41, and gave moments to 30 of 43 that have no magnetic order."}, "notes": ["The moments are spins alone, and a site's is that within a sphere whose radius is about 0.4 of its atom's shortest bond.", "A label such as Se1 counts that element's sites, in the structure's order.", "The values with spin–orbit coupling rest on a further run, with no atom moved and the spins started along c. All the others leave it out.", "The polarisation is averaged over about 0.1 eV.", "Nearly all the compounds of Am and Ra from which the hull is built are copies of like elements' compounds, so a missing competing phase is likelier than usual.", "A partly filled 5f shell has several states in r²SCAN, and a calculation can end in one that is up to 0.1 eV per atom above the lowest, with another gap and another ranking of the magnetic orders. In our tests against measurement, r²SCAN bound trivalent americium too weakly, by about 0.8 eV for each Am atom, and tetravalent by 0.4. So it can make americium divalent where it really isn't.", "The moments on americium are the spins alone, without the orbital moment. In trivalent americium, the usual kind, the orbital moment cancels the spin, so americium may really have no moment.", "r²SCAN+rVV10 can give a metal moments that are too large, or that the real one lacks, and can choose the wrong order."], "caution": "Some of these results are doubtful; see the notes after them.", "structure": {"cell": {"a": 4.288, "b": 14.525, "c": 10.761}, "sites": [["Ra", "4c", 0, 0.251, 0.25], ["Au", "4c", 0, 0.5372, 0.25], ["Am", "4a", 0, 0, 0], ["Se", "4c", 0, 0.9264, 0.25], ["Se", "8f", 0, 0.3621, 0.5508]], "relaxed_in": "r²SCAN+rVV10", "starting_structure": "a guess, made by putting other elements into another crystal's structure, with its cell estimated from like compounds, by learned potentials and a fit to DFT's volumes"}, "values": {"magnetic_order": "ferromagnetic", "kind_of_order_is_decided_in_this_method": true, "net_moment_μB_per_formula_unit": 6.0, "magnetisation_T": 0.42, "site_moments_μB": {"Au": -0.06, "Am": 6.04, "Se1": -0.1, "Se2": -0.08}, "spin_polarisation_at_fermi_level_percent": 100, "whole_band_gap_of_the_insulating_spin_eV": 1.73, "with_spin_orbit": {"sizes_of_spin_moments_μB": {"Am": 5.81}, "net_spin_moment_μB_per_formula_unit": 5.86}, "without_it_on_the_same_k_points": {"sizes_of_spin_moments_μB": {"Am": 6.04}, "net_spin_moment_μB_per_formula_unit": 6.0}, "list_of_orders": [{"order": "parallel spins", "energy_meV_per_magnetic_atom": 0}, {"order": "spins opposed in none of the Am–Am pairs at 4.29 Å, none at 5.38 Å and all at 7.57 Å", "energy_meV_per_magnetic_atom": 5.2}, {"order": "spins opposed in half of the Am–Am pairs at 4.29 Å, none at 5.38 Å and 1/4 at 7.57 Å", "energy_meV_per_magnetic_atom": 14.7}, {"order": "spins opposed in none of the Am–Am pairs at 4.29 Å, half at 5.38 Å and none at 7.57 Å", "energy_meV_per_magnetic_atom": 21}, {"order": "spins opposed in all of the Am–Am pairs at 4.29 Å, none at 5.38 Å and half at 7.57 Å", "energy_meV_per_magnetic_atom": 30}]}, "ground_state": {"method": "r²SCAN+rVV10", "program": "dft", "energy_above_hull_meV_per_atom": 0}, "notes_on_the_results": {"notes": ["By their coarse meshes of k-points, the list's energies can be several meV off.", "This is the lowest state found from ten collinear starts. The list's distances and energies, per Am, are from rougher runs with fewer k-points, on the structure relaxed from parallel spins. With the full k-points, and relaxed only where that promised a gain, the best other state lies 5.8 meV per Am higher. The list leaves out further states, from +26 up.", "It is a half-metal, with its gap in the minority spin. r²SCAN puts the filled 5f levels of americium too high and the empty ones too low, which can close a gap, and then makes its magnetic order and spin polarisation unreliable."]}}